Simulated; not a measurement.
{"formula": "TlCeCuSe3", "space_group": "Cmcm", "property": "electric field gradients and quadrupole couplings", "method": {"name": "r²SCAN+rVV10", "program": "dft", "known_error": "In our tests on 74 crystals, 83 quadrupole couplings of various elements lay typically 10% from the measured ones, and within 25% four times in five, though small ones can be far off."}, "notes": ["The gradients are for atoms at rest. Vzz is the tensor's principal value of largest size. A coupling is the size of eQVzz/h, for the isotope's tabulated quadrupole moment Q (Stone, IAEA, INDC(NDS)-0833, 2021). A site's number counts its element's sites in the structure's order.", "Spin–orbit coupling is left out, which can move the gradients at and beside Tl and Ce. In our tests it moved some heavy elements' by next to nothing, and Bi's in Bi₂Se₃ by over half.", "We haven't compared a gradient at Tl with measurement, so the known error doesn't cover it.", "The remaining notes are on the crystal's structure and ground state.", "r²SCAN leaves the 4f electron of trivalent Ce at the Fermi level, which can make an insulator a metal. A partly filled 4f shell has several states in r²SCAN, and a calculation can end in one that is up to 0.1 eV per atom above the lowest.", "r²SCAN+rVV10 puts Cu's and Ag's filled d levels too high, so such a compound's gap is typically 0.6 to 1.1 eV too narrow, and can close."], "caution": "The crystal's structure or ground state is in some doubt; see the notes after the results.", "structure": {"cell": {"a": 4.109, "b": 14.154, "c": 10.736}, "sites": [["Tl", "4c", 0, 0.2521, 0.25], ["Ce", "4a", 0, 0, 0], ["Cu", "4c", 0, 0.5349, 0.25], ["Se", "4c", 0, 0.9346, 0.25], ["Se", "8f", 0, 0.3686, 0.564]], "relaxed_in": "r²SCAN+rVV10", "starting_structure": "a calculated one from the Alexandria database"}, "values": {"sites": {"Tl": {"Vzz_1e21_V_per_m2": 3.42, "asymmetry": 0.25}, "Ce": {"Vzz_1e21_V_per_m2": null}, "Cu": {"Vzz_1e21_V_per_m2": -0.31, "asymmetry": 0.79, "Vzz_axis": "along c", "isotope": "63Cu", "quadrupole_coupling_size_MHz": 1.65, "highest_NQR_line_MHz": 0.909}, "Se1": {"Vzz_1e21_V_per_m2": -11.2, "asymmetry": 0.74}, "Se2": {"Vzz_1e21_V_per_m2": 8.9, "asymmetry": 0.35}}}, "ground_state": {"method": "r²SCAN+rVV10", "program": "dft", "energy_above_hull_meV_per_atom": 0, "magnetic_order": "none"}, "notes_on_the_results": {"notes": ["In 10²¹ V/m², Vzz comes out as +3.81 (asymmetry 0.42) at Ce. That isn't given as a value, since the f shell may be partly filled, and this calculation can't be relied on for which of its orbitals are filled.", "By Löwdin's projections, Cu's d orbitals hold 9.73 electrons, and dxy + dx²−y² − (dxz + dyz)/2 − dz² is +0.04, with z along the axis of Vzz. These counts move charge from anions to cations, so they compare only between sites with like neighbours, and to about 0.03 electron. A positive imbalance makes Vzz more positive, but uneven p orbitals, which aren't counted, often outweigh it.", "The remaining notes are on the crystal's structure and ground state.", "Its Ce comes out tetravalent, with no moment, which is doubtful in a compound without N, O, F or Cl: in our tests Ce was trivalent in all 30 such compounds that had a gap and a measured structure, though most of their formulas ask for that. So the real crystal, if it exists, may have moments on Ce, and then a narrower gap or none, whatever the method's usual error."]}, "run_times": {"this_property": ["r²SCAN+rVV10 single point with electric field gradients (12 atoms, 144 k-points): 85 s on 4 vCPUs (Intel Xeon).", "r²SCAN+rVV10 single point (12 atoms, 144 k-points): 95 s on 4 vCPUs (Intel Xeon).", "Together these used 12 vCPU-minutes."]}}